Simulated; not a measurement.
{"formula": "SrNiIrB2", "space_group": "I-4m2", "property": "plasma frequency and Fermi velocity", "method": {"name": "r²SCAN", "program": "The DFT code and BoltzTraP2 26.3.1", "known_error": "In our tests on 28 metals, its plasma frequencies missed the measured ones by 13% in the median and were mostly too high, most of all in the magnets Fe and FeSn, at 1.7 and 2.6 times the measured."}, "notes": ["BoltzTraP2 interpolated the bands from 244 irreducible k-points. The sums over the Fermi surface are at 300 K, without spin–orbit coupling. The plasma frequency is Drude's, unscreened. All electrons are taken to have one mean free path λ, which isn't calculated. Correlations that make electrons heavier are left out."], "structure": {"cell": {"a": 3.688, "c": 10.97}, "sites": [["Sr", "2a", 0, 0, 0], ["Ni", "2c", 0, 0.5, 0.25], ["Ir", "2d", 0, 0.5, 0.75], ["B", "4e", 0, 0, 0.3356]], "relaxed_in": "r²SCAN", "starting_structure": "a calculated one from the Alexandria database"}, "values": {"plasma_frequency_eV": 3.78, "rms_fermi_velocity_1e5_m_per_s": 4.92, "resistivity_times_mean_free_path_1e-16_ohm_m2": 17.9, "lowest_plasma_frequency_eV": 3.47, "highest_plasma_frequency_eV": 4.33, "resistivity_times_mean_free_path_along_best_axis_1e-16_ohm_m2": 13.1, "resistivity_times_mean_free_path_along_worst_axis_1e-16_ohm_m2": 22.0}, "ground_state": {"method": "r²SCAN", "program": "dft", "energy_above_hull_meV_per_atom": 83, "magnetic_order": "none"}, "notes_on_the_results": {"notes": ["The plasma frequency is 3.47 eV in the ab plane and 4.33 along c, with a root mean square of 3.78. On their own k-mesh, these sums have 0.34 states per eV and atom at the Fermi level.", "The resistivity times λ is 22.0 × 10⁻¹⁶ Ω m² in the ab plane and 13.1 along c, with a harmonic mean of 17.9."]}, "run_times": {"this_property": ["r²SCAN single point with band energies, 3 runs (5 atoms, 576 k-points): from 17 s (bands at 100 k-points) to 38 s (bands at 320 k-points) on 4 vCPUs (Intel Xeon), summing to 77 s.", "BoltzTraP2, band interpolation and Boltzmann transport, 2 runs (5 atoms, 5 bands): 6 s (100 irreducible k-points) and 6 s (244 irreducible k-points) on 4 vCPUs (AMD EPYC).", "Together these used 5.9 vCPU-minutes."]}}